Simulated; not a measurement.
{"material": "amorphous Al₀.₈Y₀.₂O₁.₅ on GaSb", "family": "amorphous insulators on silicon, germanium and other cubic channels", "design": {"channel": "GaSb", "host": "Al", "guest": "Y", "share": 0.2, "nitrogen": 0}, "what": "one cell of amorphous Al₀.₈Y₀.₂O₁.₅", "formula": "Al37Y9O69", "method": "Quenched from the melt with the learned potential PET-MAD, which also gave the vibrations, and relaxed with its cell in r²SCAN (our DFT code). The gap with vibrations is from one snapshot, so its difference from the gap at rest is noisy. A gap is at Γ. It passes over one filled level for every 20 anions, and up to as many empty ones that are spread over fewer than ten atoms. Our DFT code is version 0.2.0, and VASP is version 6.6.1, in our patched build r10. PET-MAD gives forces in two ways, as the gradient of its energy and by a quicker direct prediction, which needn't agree with it. This cell was quenched with the gradient, and the glasses in the method's own check against measurements with the direct forces. The optical permittivity is from r²SCAN in VASP.", "check_against_measurements": {"summary": "This method failed its check, against internal photoemission from one group on 12 channels and photoemission from seven groups on silicon. Between channels, a change in the insulator's conduction edge over the channel's valence edge was 0.68 eV off (root mean square), where 0.5 was allowed and predicting no change gives 0.70. A change of insulator was 0.69 eV off for electrons, against 0.64, and 0.87 for holes, against 0.92. Without silica, both were about twice as far off as predicting no change. Against internal photoemission, the conduction edges of insulators other than silica lay 0.5 eV too low on silicon, on average, and 0.5 eV too high on germanium. Barriers for holes were 0.7 eV too high on average, and Al₂O₃'s and HfO₂'s on silicon 0.9 to 2.3 eV too high. Nine of the alloy channels weren't compared, SiGe among them. The channel's gap, which the barrier for electrons subtracts, is unchecked, as are the density, the permittivity and the bonds.", "properties": {}}, "caveats": ["By our own rule, a cell is partly crystallised if its cations' strongest Bragg peak is over half a perfect crystal's. Glassy ones have 0.15 to 0.4 of it, and some lie between.", "The hybrid's gaps of these glasses can miss those of real films by about 2 eV either way. Silica's is 9.9 eV against a measured 8.9 (Afanas'ev and Stesmans, 2000)."], "quench_ps": 13.8, "partly_crystallised": false, "density_g_cm3": 3.406, "optical_permittivity_zz": 2.868, "gap_ev": {"r2scan": 4.494, "hse06": 5.55, "dielectric_dependent_pbe0": 7.253, "dielectric_dependent_pbe0_with_vibrations": 7.099}, "cations": {"Al": {"anions_around": 4.27, "median_bond_angstrom": 1.784}, "Y": {"anions_around": 7.0, "median_bond_angstrom": 2.333}}, "largest_force_left_ev_angstrom": 0.028, "structure_from_learned_potential": {"lattice_angstrom": [[11.245, 0.0, 0.0], [0.0, 11.245, 0.0], [0.0, 0.0, 11.245]], "sites_fractional": [["Al", 0.6695, 0.7226, 0.0731], ["O", 0.354, 0.5799, 0.209], ["O", 0.8854, 0.8086, 0.2208], ["O", 0.6338, 0.2427, 0.3075], ["O", 0.2216, 0.394, 0.1328], ["O", 0.5199, 0.6791, 0.3672], ["Al", 0.8774, 0.1437, 0.2721], ["Al", 0.6035, 0.3266, 0.1788], ["O", 0.1132, 0.1415, 0.0557], ["Al", 0.2102, 0.4328, 0.9815], ["O", 0.0895, 0.6331, 0.6203], ["O", 0.7, 0.4957, 0.4245], ["Al", 0.4407, 0.1424, 0.6062], ["Y", 0.7717, 0.1309, 0.5981], ["Y", 0.933, 0.6014, 0.8781], ["O", 0.3767, 0.2843, 0.6337], ["O", 0.5231, 0.6604, 0.0639], ["Y", 0.0888, 0.0337, 0.6439], ["O", 0.9237, 0.5585, 0.2331], ["O", 0.1433, 0.188, 0.7555], ["Al", 0.9846, 0.6988, 0.267], ["Al", 0.1249, 0.0415, 0.1842], ["O", 0.4593, 0.3203, 0.1045], ["O", 0.4358, 0.5296, 0.5379], ["Al", 0.9576, 0.146, 0.0252], ["Al", 0.5135, 0.6023, 0.2212], ["O", 0.333, 0.3288, 0.3429], ["O", 0.2886, 0.7297, 0.0104], ["O", 0.6999, 0.8728, 0.0619], ["O", 0.485, 0.1688, 0.4619], ["O", 0.7533, 0.9906, 0.7627], ["O", 0.7162, 0.3643, 0.8704], ["O", 0.6256, 0.7669, 0.6869], ["O", 0.7021, 0.0235, 0.4484], ["Al", 0.5925, 0.1031, 0.3697], ["Al", 0.2667, 0.6963, 0.2667], ["O", 0.0753, 0.2959, 0.3326], ["O", 0.6829, 0.6472, 0.2193], ["O", 0.3962, 0.9286, 0.4429], ["Al", 0.7948, 0.4439, 0.5337], ["Al", 0.1269, 0.7329, 0.5115], ["O", 0.3474, 0.4827, 0.9309], ["Al", 0.2164, 0.2275, 0.3595], ["O", 0.5205, 0.4502, 0.2645], ["O", 0.4325, 0.6579, 0.8161], ["O", 0.9994, 0.0404, 0.2751], ["Al", 0.3032, 0.871, 0.0783], ["Al", 0.602, 0.0076, 0.7805], ["O", 0.9088, 0.2285, 0.9056], ["O", 0.9013, 0.4473, 0.0246], ["Al", 0.0731, 0.9236, 0.9408], ["Al", 0.4089, 0.6714, 0.482], ["Al", 0.007, 0.2895, 0.7932], ["Al", 0.7498, 0.697, 0.6394], ["O", 0.9023, 0.2359, 0.1438], ["Al", 0.7904, 0.3276, 0.0037], ["O", 0.7093, 0.3273, 0.5993], ["O", 0.1082, 0.5508, 0.9835], ["Al", 0.4028, 0.6278, 0.963], ["Al", 0.8762, 0.9014, 0.7334], ["Al", 0.677, 0.6425, 0.3819], ["O", 0.7568, 0.5388, 0.6622], ["Al", 0.8394, 0.9201, 0.1254], ["O", 0.0377, 0.768, 0.9491], ["O", 0.2184, 0.9984, 0.8915], ["O", 0.1262, 0.6857, 0.1954], ["O", 0.9367, 0.9898, 0.0235], ["O", 0.5082, 0.0309, 0.258], ["O", 0.7089, 0.4245, 0.1207], ["O", 0.8643, 0.746, 0.7354], ["O", 0.1695, 0.8733, 0.5657], ["O", 0.7861, 0.6467, 0.0079], ["O", 0.4144, 0.964, 0.0367], ["O", 0.467, 0.9182, 0.793], ["O", 0.5522, 0.0866, 0.9053], ["O", 0.1322, 0.3193, 0.9146], ["Al", 0.6777, 0.4143, 0.732], ["O", 0.9764, 0.4444, 0.7632], ["Y", 0.5201, 0.2874, 0.9203], ["Al", 0.3882, 0.025, 0.8927], ["Y", 0.3655, 0.4893, 0.7112], ["O", 0.0061, 0.9557, 0.8002], ["O", 0.2469, 0.0846, 0.2804], ["Y", 0.5168, 0.3653, 0.4454], ["Y", 0.5999, 0.0423, 0.0906], ["O", 0.3883, 0.767, 0.6077], ["O", 0.7606, 0.7313, 0.4793], ["O", 0.9091, 0.961, 0.585], ["O", 0.7754, 0.0335, 0.2159], ["O", 0.5773, 0.1135, 0.6712], ["O", 0.351, 0.1825, 0.8963], ["O", 0.5274, 0.4132, 0.7613], ["O", 0.156, 0.198, 0.5099], ["Al", 0.4834, 0.7746, 0.7323], ["Al", 0.3217, 0.9079, 0.5704], ["O", 0.1842, 0.4108, 0.646], ["O", 0.0135, 0.7544, 0.4076], ["Y", 0.8531, 0.8996, 0.4076], ["O", 0.9523, 0.4255, 0.5159], ["Al", 0.2246, 0.2621, 0.6391], ["O", 0.8739, 0.1962, 0.4196], ["Al", 0.1375, 0.6912, 0.0366], ["Al", 0.9984, 0.2702, 0.481], ["Al", 0.8078, 0.5409, 0.1251], ["Al", 0.3703, 0.9769, 0.3045], ["O", 0.3287, 0.8388, 0.2302], ["O", 0.6684, 0.2244, 0.0562], ["O", 0.3184, 0.0484, 0.6411], ["O", 0.9569, 0.2199, 0.6415], ["Al", 0.0497, 0.4875, 0.6304], ["Y", 0.0312, 0.398, 0.1709], ["O", 0.1528, 0.9136, 0.0944], ["Al", 0.1974, 0.1682, 0.9108], ["Al", 0.3637, 0.4043, 0.2059], ["O", 0.2592, 0.686, 0.4223]]}, "structure_after_r2scan": {"lattice_angstrom": [[11.183, 0.059, 0.159], [0.059, 11.208, -0.094], [0.159, -0.094, 11.292]], "sites_fractional": [["Al", 0.6709, 0.7216, 0.0741], ["O", 0.3567, 0.5775, 0.2092], ["O", 0.8861, 0.8072, 0.2209], ["O", 0.6415, 0.2393, 0.2995], ["O", 0.2225, 0.3971, 0.1343], ["O", 0.5197, 0.6765, 0.3678], ["Al", 0.8663, 0.1444, 0.2783], ["Al", 0.607, 0.3248, 0.1743], ["O", 0.1081, 0.1451, 0.0626], ["Al", 0.213, 0.4336, 0.9837], ["O", 0.0876, 0.6334, 0.6204], ["O", 0.7016, 0.494, 0.4206], ["Al", 0.4423, 0.1407, 0.6037], ["Y", 0.7713, 0.1313, 0.5995], ["Y", 0.9387, 0.6059, 0.8779], ["O", 0.3776, 0.2834, 0.6343], ["O", 0.526, 0.6572, 0.0631], ["Y", 0.0879, 0.0358, 0.6461], ["O", 0.9232, 0.5557, 0.2325], ["O", 0.1422, 0.1913, 0.7586], ["Al", 0.9845, 0.6955, 0.2663], ["Al", 0.1197, 0.0426, 0.1877], ["O", 0.4616, 0.315, 0.1052], ["O", 0.435, 0.5279, 0.5383], ["Al", 0.9517, 0.1465, 0.0317], ["Al", 0.5162, 0.5992, 0.2208], ["O", 0.3345, 0.3269, 0.3422], ["O", 0.2926, 0.7302, 0.0104], ["O", 0.6997, 0.8718, 0.063], ["O", 0.4931, 0.1694, 0.4614], ["O", 0.7534, 0.9934, 0.7654], ["O", 0.7187, 0.368, 0.8641], ["O", 0.6261, 0.7782, 0.6904], ["O", 0.7078, 0.0252, 0.4456], ["Al", 0.5987, 0.1006, 0.364], ["Al", 0.2667, 0.6952, 0.2659], ["O", 0.0763, 0.2938, 0.3339], ["O", 0.6839, 0.6464, 0.2184], ["O", 0.3956, 0.9286, 0.4403], ["Al", 0.7943, 0.4442, 0.5296], ["Al", 0.1246, 0.7321, 0.5113], ["O", 0.3536, 0.4797, 0.9332], ["Al", 0.2175, 0.227, 0.3601], ["O", 0.5223, 0.4473, 0.2638], ["O", 0.434, 0.6567, 0.8141], ["O", 0.9909, 0.0379, 0.279], ["Al", 0.3032, 0.8714, 0.0807], ["Al", 0.5996, 0.0023, 0.7782], ["O", 0.9085, 0.2275, 0.9105], ["O", 0.9053, 0.4451, 0.0233], ["Al", 0.0726, 0.9258, 0.9412], ["Al", 0.4063, 0.6681, 0.4817], ["Al", 0.0054, 0.2909, 0.7961], ["Al", 0.7494, 0.7006, 0.6393], ["O", 0.8984, 0.2355, 0.1532], ["Al", 0.7903, 0.3316, 0.995], ["O", 0.7089, 0.3287, 0.5965], ["O", 0.1142, 0.5549, 0.9759], ["Al", 0.4078, 0.6262, 0.9617], ["Al", 0.877, 0.9025, 0.7348], ["Al", 0.6778, 0.6417, 0.3813], ["O", 0.752, 0.542, 0.6571], ["Al", 0.8376, 0.9183, 0.1278], ["O", 0.0408, 0.7704, 0.9489], ["O", 0.215, 0.0033, 0.8937], ["O", 0.128, 0.6847, 0.1934], ["O", 0.9352, 0.9901, 0.0261], ["O", 0.5094, 0.0297, 0.2571], ["O", 0.7061, 0.4279, 0.1133], ["O", 0.8633, 0.7468, 0.7352], ["O", 0.1682, 0.8728, 0.5649], ["O", 0.7916, 0.6467, 0.0089], ["O", 0.411, 0.968, 0.0392], ["O", 0.4594, 0.9192, 0.794], ["O", 0.5498, 0.0857, 0.9038], ["O", 0.1287, 0.322, 0.9217], ["Al", 0.6771, 0.4176, 0.7291], ["O", 0.9752, 0.4452, 0.7645], ["Y", 0.5201, 0.2882, 0.9177], ["Al", 0.3859, 0.0285, 0.897], ["Y", 0.3649, 0.4863, 0.7117], ["O", 0.0062, 0.9552, 0.8014], ["O", 0.2442, 0.0824, 0.2809], ["Y", 0.5191, 0.3645, 0.4427], ["Y", 0.5992, 0.0452, 0.0869], ["O", 0.3884, 0.7678, 0.6064], ["O", 0.7592, 0.7307, 0.4796], ["O", 0.9107, 0.9609, 0.5866], ["O", 0.7691, 0.0351, 0.2139], ["O", 0.5758, 0.1078, 0.6702], ["O", 0.3482, 0.186, 0.9], ["O", 0.5266, 0.4114, 0.7608], ["O", 0.1565, 0.1994, 0.5104], ["Al", 0.4797, 0.7755, 0.7312], ["Al", 0.3205, 0.9079, 0.5683], ["O", 0.184, 0.4104, 0.6473], ["O", 0.0135, 0.7509, 0.407], ["Y", 0.8585, 0.8983, 0.4096], ["O", 0.9535, 0.4256, 0.5184], ["Al", 0.225, 0.2605, 0.6398], ["O", 0.8716, 0.2011, 0.4247], ["Al", 0.14, 0.6939, 0.0352], ["Al", 0.9989, 0.2693, 0.4833], ["Al", 0.8103, 0.5395, 0.1237], ["Al", 0.3706, 0.9759, 0.3035], ["O", 0.3285, 0.8373, 0.23], ["O", 0.6731, 0.2247, 0.0482], ["O", 0.3154, 0.0508, 0.637], ["O", 0.9566, 0.2195, 0.6444], ["Al", 0.0491, 0.4874, 0.6311], ["Y", 0.0301, 0.3888, 0.171], ["O", 0.1517, 0.9148, 0.0958], ["Al", 0.1937, 0.1712, 0.9144], ["Al", 0.3647, 0.4028, 0.2064], ["O", 0.2585, 0.6836, 0.4212]]}, "run_times": ["r²SCAN and HSE06 on the channel's crystal in our DFT code (8 atoms): 64 s on 16 vCPUs (AMD EPYC).", "melt and quench of the insulator on the channel with PET-MAD, 10 runs (275 atoms): 1,035 to 1,740 s each on 16 vCPUs (AMD EPYC, Intel Xeon).", "r²SCAN relaxation of the stack in our DFT code, 10 runs (275 atoms): 276 to 1,028 s each on 16 vCPUs (AMD EPYC, Intel Xeon).", "melt, quench and vibrations of the glass with PET-MAD, on its energy's gradient, 6 runs (115 atoms): 5,129 to 5,191 s each on 4 vCPUs (AMD EPYC).", "r²SCAN relaxation of the glass in our DFT code, 6 runs (115 atoms): 86 to 581 s each on 16 vCPUs (AMD EPYC, Intel Xeon).", "levels of the glass in our DFT code, once with HSE06 and twice with dielectric-dependent PBE0, 6 runs (115 atoms): 126 to 533 s each on 16 vCPUs (AMD EPYC, Intel Xeon)."]}